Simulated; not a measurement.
{"formula": "InAl3P4", "space_group": "P-43m", "property": "a dopant's or impurity's charge states, levels and formation energy", "of": {"defect": "V on In's site"}, "series": ["Guests on In's site in InAl3P4 (P-43m)", "V on In's site in different crystals"], "results": {"r²SCAN": {"method": {"name": "r²SCAN supercell at one k-point, searched from several starting structures in PBEsol, corrected for its size, and set against HSE06's band edges, with the energies of the states that are stable or nearly so from a larger supercell of 96 atoms", "program": "VASP 6.6.1 for the supercells and the alignment of the band edges, and our DFT code for the host's permittivities, gap in HSE06 and competing phases, with our own scripts for the search, the relaxations and the size correction", "known_error": "As it's run here, against 45 measured levels of 3d metals on a site (19 in Si or Ge), this method was 0.21 eV off on average, or 17% of the gap (101% at worst), and mostly too high, where guessing mid-gap is 24% off. Any that it didn't find in the gap (8) count as at its edge. That missed our pass mark, since it often mistook the change from one guest to another. As it's run here, 30 levels of 3d metals were 0.19 eV from measured ones on average, or 22% of their mean depth, and mostly too high. Any that it didn't find in the gap (1) count as at its edge. The tests of the method as it's run here weren't blind: the calculation, and our rules for which values count, were refined after results on those cases had been seen, though nothing was fitted to them. With earlier builds and no larger supercell, a blind test passed our mark on 28 levels of Ti to Cu, nearly all in tetrahedral semiconductors, whose depths were 0.18 eV from measured ones on average (21% of the mean depth), though both in gaps of over 3.5 eV were 0.8 eV too high. Formation energies were checked only for 8 interstitial 3d metals in Si, and were 0.43 eV (16%) from measured ones on average, and mostly too low.", "formation_energies": "They are VASP's, all lowered by 0.05 eV, which is our DFT code's difference from it on single points at a charge of 0, each with its own elements. That is because VASP's PAW files here are lighter."}, "values": {"host_band_gap_in_HSE06_eV": 2.4, "stable_charges": [1, 0, -1], "transition_levels": [{"charges": "+1/0", "above_valence_band_eV": 0.33, "below_conduction_band_eV": 2.07}, {"charges": "0/-1", "above_valence_band_eV": 2.06, "below_conduction_band_eV": 0.34}], "formation_energy_with_fermi_level_at_valence_band_top_eV": {"+2": 1.22, "+1": 1.15, "0": 1.48, "-1": 3.54, "-2": 6.47}, "formation_energy_with_fermi_level_in_mid_gap_eV": 1.48, "growth_for_these_energies": {"favours_the_defect": "most", "chemical_potentials_from_elements_at_0_K_eV": {"V": -1.09, "In": 0.0}, "in_equilibrium_with": ["the phases into which the crystal would decompose, in its place", "solid InP from the Materials Project", "solid VP from the Materials Project"]}, "unpaired_electrons": {"+1": 1, "0": 2, "-1": 3}}, "bader_charges": {"method": "Bader's partition of r²SCAN's density in our DFT code, on VASP's structures and spins, in units of e. They are usually much smaller than formal charges.", "by_the_cell's_charge": {"+1": {"guest": 1.38, "atom_that_it_replaces": 0.95, "nearest_neighbours": [{"element": "P", "count": 4, "mean_charge": -1.83, "in_the_perfect_crystal": -1.89}]}, "0": {"guest": 1.32, "atom_that_it_replaces": 0.95, "nearest_neighbours": [{"element": "P", "count": 4, "mean_charge": -1.96, "in_the_perfect_crystal": -1.89}]}, "−1": {"guest": 1.19, "atom_that_it_replaces": 0.95, "nearest_neighbours": [{"element": "P", "count": 4, "mean_charge": -2.07, "in_the_perfect_crystal": -1.89}]}}}, "second_code": {"method": "Our DFT code repeated the stable states in r²SCAN as single points on VASP's structures and spins, with its own PAW files and its own energies of the elements. It then searched each for a lower electronic state, with the spin free and the atoms held. The structures, the band edges, any change in a larger supercell and any hydrogen-like estimate are taken from the first calculation, so those aren't checked.", "levels_above_valence_band": {"(+1/0)": {"VASP_eV": 0.33, "dft_eV": 0.34, "difference_as_percent_of_the_gap": 0.2}, "(0/−1)": {"VASP_eV": 2.06, "dft_eV": 2.06, "difference_as_percent_of_the_gap": 0.0}}, "formation_energy_from_the_elements_in_mid_gap": {"VASP_eV": 0.44, "dft_eV": 0.39, "difference_as_percent": -10.9}, "search_by_charge": {"+1": "It found no state more than 0.05 eV lower.", "0": "It found no state more than 0.05 eV lower.", "−1": "It found no state more than 0.05 eV lower."}}}, "HSE06": {"method": {"name": "HSE06 supercell at one k-point, with the atoms relaxed from where r²SCAN left them after a search in PBEsol, and corrected for its size, with r²SCAN's changes of energy in a larger supercell of 96 atoms", "program": "Our DFT code, after the semilocal runs in VASP 6.6.1, with our own scripts for the search, the relaxations and the size correction", "known_error": "As it's run here, against 45 measured levels of 3d metals on a site (19 in Si or Ge), this method was 0.18 eV off on average, or 16% of the gap (101% at worst), where guessing mid-gap is 24% off. Any that it didn't find in the gap (7) count as at its edge. That missed our pass mark, since it often mistook the change from one guest to another. As it's run here, 30 levels of 3d metals were 0.18 eV from measured ones on average, or 21% of their mean depth. Any that it didn't find in the gap (5) count as at its edge. The tests of the method as it's run here weren't blind: the calculation, and our rules for which values count, were refined after results on those cases had been seen, though nothing was fitted to them."}, "values": {"host_band_gap_eV": 2.4, "stable_charges": [0, -1], "transition_levels": [{"charges": "0/-1", "above_valence_band_eV": 1.9, "below_conduction_band_eV": 0.51}], "capture_of_a_carrier": {"charge_before": -1, "captures": "hole", "zero_phonon_line_eV": 1.9, "relaxation_energy_eV": 0.2, "mean_phonon_energy_meV": 42, "huang_rhys_factor": 4.7, "classical_barrier_to_nonradiative_capture_eV": 3.62, "emission_peak_if_radiative_eV": 1.7, "emission_width_at_300_K_eV": 0.26}}}, "DD-RSH-CAM": {"method": {"name": "DD-RSH-CAM supercell at one k-point, with the atoms relaxed from where r²SCAN left them after a search in PBEsol, and corrected for its size, with r²SCAN's changes of energy in a larger supercell of 96 atoms", "program": "Our DFT code, after the semilocal runs in VASP 6.6.1, with our own scripts for the search, the relaxations and the size correction", "known_error": "As it's run here, against 42 measured levels of 3d metals on a site (19 in Si or Ge), this method was 0.23 eV off on average, or 19% of the gap (89% at worst), where guessing mid-gap is 24% off. Any that it didn't find in the gap (7) count as at its edge. That missed our pass mark, since it often mistook the change from one guest to another. It gave no value for 3 more. As it's run here, 27 levels of 3d metals were 0.44 eV from measured ones on average, or 51% of their mean depth. We count that as a miss. Any that it didn't find in the gap (7) count as at its edge. It gave no value for 3 more, which may be the harder ones. The tests of the method as it's run here weren't blind: the calculation, and our rules for which values count, were refined after results on those cases had been seen, though nothing was fitted to them."}, "values": {"host_band_gap_eV": 2.55, "stable_charges": [0, -1], "transition_levels": [{"charges": "0/-1", "above_valence_band_eV": 1.85, "below_conduction_band_eV": 0.7}], "capture_of_a_carrier": {"charge_before": -1, "captures": "hole", "zero_phonon_line_eV": 1.85, "relaxation_energy_eV": 0.24, "mean_phonon_energy_meV": 41, "huang_rhys_factor": 5.8, "classical_barrier_to_nonradiative_capture_eV": 2.72, "emission_peak_if_radiative_eV": 1.61, "emission_width_at_300_K_eV": 0.29}}}}, "formation_energy_from_the_elements_in_mid_gap": {"about": "The guest comes from its element at 0 K, and any atom that it replaces returns to its own, so no compound limits their chemical potentials. The Fermi level is in the middle of HSE06's gap, and each method has its own lowest charge there. The elements have r²SCAN's structures and magnetic orders in each method, but for weak moments and moves worth under 0.05 eV, and any change that r²SCAN found in a larger supercell is added in each. Unless it's noted otherwise, the r²SCAN and rev-vdW-DF2 values are VASP's, shifted by our DFT code's difference from it on single points in r²SCAN. The HSE06 value comes from the same code and supercells as its levels, with no dispersion forces. The rev-vdW-DF2 value comes from single points in VASP on r²SCAN's structures and spins, at each charge within 0.5 eV of the lowest in r²SCAN. HSE06's and rev-vdW-DF2's formation energies haven't been checked against measurements. HSE06's value rests on elemental V, and a hybrid is poorly suited to a metal with partly filled d bands.", "r²SCAN": {"program": "VASP, shifted towards our DFT code", "charge": 0, "energy_eV": 0.39}, "HSE06": {"program": "our DFT code", "charge": 0, "energy_eV": -0.23, "by_charge_with_fermi_level_at_valence_band_top_eV": {"0": -0.23, "−1": 1.66}}, "rev-vdW-DF2": {"program": "VASP, shifted towards our DFT code", "charge": 0, "energy_eV": 0.73}, "agreement": {"on_the_sign": "they disagree", "spread_eV": 0.96, "spread_as_percent_of_the_mean_size": 213}}, "explaining_quantities": {"about": "These are for the first supercell, and the charges that came out stable, except those whose energy is only an estimate. Each functional relaxes from the last one's structure, and stops once it's predicted to gain under 8 meV more (16 in r²SCAN, after its first step), so distances may be a few hundredths of an Å off its own minimum, or still the last one's. One k-point can split bonds that should be equal, by as much as 6% for a soft centre in a narrow gap, and so a splitting of that size doesn't show a real distortion. A guest's move off its site may be false too. Orbitals are Kohn–Sham ones at the supercell's one k-point, which misses the band edges, and count from that functional's own valence-band top with no correction for the cell's charge, so they aren't transition levels. The nearest atoms needn't all be bonded.", "host_band_edges_on_r²SCAN's_structure_with_the_mean_potentials_aligned": {"r²SCAN": {"valence_band_top_eV": 0.0, "conduction_band_bottom_eV": 2.06}, "HSE06": {"valence_band_top_eV": -0.28, "conduction_band_bottom_eV": 2.12}}, "host_static_permittivity_in_r²SCAN_principal_values": [10.2, 10.2, 10.2], "r²SCAN": {"moments_and_shares": "within VASP's atomic spheres", "nearest_atoms_of_the_replaced_atom_Å": {"P": [2.52, 2.52, 2.52, 2.52]}, "by_charge": {"+1": {"nearest_atoms_Å": {"P": [2.35, 2.36, 2.36, 2.36]}, "guest_off_its_site_Å": 0.02, "largest_move_of_a_host_atom_Å": 0.18, "the_cell's_moment_μB": 1, "moment_on_the_guest_μB": 1.16, "highest_filled_orbital": {"eV": -0.16, "percent_on_the_guest": 72}, "lowest_empty_orbital": {"eV": 0.35, "percent_on_the_guest": 84}}, "0": {"nearest_atoms_Å": {"P": [2.4, 2.4, 2.4, 2.41]}, "guest_off_its_site_Å": 0.01, "largest_move_of_a_host_atom_Å": 0.13, "the_cell's_moment_μB": 2, "moment_on_the_guest_μB": 1.88, "highest_filled_orbital": {"eV": 0.15, "percent_on_the_guest": 82}, "lowest_empty_orbital": {"eV": 1.75, "percent_on_the_guest": 78}}, "-1": {"nearest_atoms_Å": {"P": [2.43, 2.43, 2.44, 2.44]}, "guest_off_its_site_Å": 0.1, "largest_move_of_a_host_atom_Å": 0.14, "the_cell's_moment_μB": 3, "moment_on_the_guest_μB": 2.33, "highest_filled_orbital": {"eV": 1.65, "percent_on_the_guest": 79}, "lowest_empty_orbital": {"eV": 2.3, "percent_on_the_guest": 67}}}}, "HSE06": {"moments_and_shares": "Hirshfeld's and Voronoi's, in our DFT code", "nearest_atoms_of_the_replaced_atom_Å": {"P": [2.52, 2.52, 2.52, 2.52]}, "by_charge": {"0": {"nearest_atoms_Å": {"P": [2.4, 2.4, 2.41, 2.41]}, "guest_off_its_site_Å": 0.01, "largest_move_of_a_host_atom_Å": 0.12, "the_cell's_moment_μB": 2, "moment_on_the_guest_μB": 1.96, "highest_filled_orbital": {"eV": -0.41, "percent_on_the_guest": 10}, "lowest_empty_orbital": {"eV": 2.29, "percent_on_the_guest": 46}}, "-1": {"nearest_atoms_Å": {"P": [2.44, 2.44, 2.45, 2.45]}, "guest_off_its_site_Å": 0.1, "largest_move_of_a_host_atom_Å": 0.12, "the_cell's_moment_μB": 3, "moment_on_the_guest_μB": 2.55, "highest_filled_orbital": {"eV": 1.26, "percent_on_the_guest": 51}, "lowest_empty_orbital": {"eV": 2.8, "percent_on_the_guest": 14}}}}, "DD-RSH-CAM": {"moments_and_shares": "Hirshfeld's and Voronoi's, in our DFT code", "nearest_atoms_of_the_replaced_atom_Å": {"P": [2.52, 2.52, 2.52, 2.52]}, "by_charge": {"0": {"nearest_atoms_Å": {"P": [2.42, 2.42, 2.42, 2.42]}, "guest_off_its_site_Å": 0.01, "largest_move_of_a_host_atom_Å": 0.11, "the_cell's_moment_μB": 2, "moment_on_the_guest_μB": 2.0, "highest_filled_orbital": {"eV": -0.45, "percent_on_the_guest": 1}, "lowest_empty_orbital": {"eV": 2.6, "percent_on_the_guest": 39}}, "-1": {"nearest_atoms_Å": {"P": [2.47, 2.47, 2.48, 2.48]}, "guest_off_its_site_Å": 0.11, "largest_move_of_a_host_atom_Å": 0.1, "the_cell's_moment_μB": 3, "moment_on_the_guest_μB": 2.65, "highest_filled_orbital": {"eV": 0.8, "percent_on_the_guest": 42}, "lowest_empty_orbital": {"eV": 3.01, "percent_on_the_guest": 6}}}}}, "structure": {"host": {"relaxed_in": "r²SCAN", "relaxed_by": "our DFT code", "cell": {"a": 5.579}, "sites": [["In", "1a", 0, 0, 0], ["Al", "3c", 0, 0.5, 0.5], ["P", "4e", 0.261, 0.261, 0.261]], "starting_structure": "an ordered model of a disordered alloy, made by putting other elements into a structure from the Materials Project or the Crystallography Open Database and relaxing it with the learned potential PET-OMat"}, "defect_in_r²SCAN": {"supercell_vectors_Å": [[-5.579, -5.579, 5.579], [-5.579, 5.579, 5.579], [-5.579, 0.0, -11.159]], "the_16_nearest_atoms_from_the_guest_by_charge_Å": {"+1": [["P", 1.36, 1.39, 1.33], ["P", -1.36, 1.38, -1.34], ["P", -1.36, -1.39, 1.34], ["P", 1.35, -1.39, -1.34], ["Al", 2.78, -0.03, 2.76], ["Al", -2.77, 0.03, 2.77], ["Al", -2.77, -0.03, -2.77], ["Al", 0.05, -2.78, 2.77], ["Al", -0.03, 2.77, 2.78], ["Al", 2.77, 0.02, -2.79], ["Al", -0.04, -2.78, -2.79], ["Al", 0.04, 2.77, -2.8], ["Al", -2.79, 2.78, 0.04], ["Al", -2.79, -2.79, -0.05], ["Al", 2.79, -2.79, 0.03], ["Al", 2.8, 2.78, -0.05]], "0": [["P", 1.39, 1.38, 1.38], ["P", -1.39, 1.38, -1.38], ["P", -1.39, -1.39, 1.39], ["P", 1.39, -1.39, -1.39], ["Al", -0.01, 2.77, 2.77], ["Al", 0.01, -2.77, 2.77], ["Al", -0.01, -2.77, -2.77], ["Al", 0.01, 2.77, -2.78], ["Al", -2.77, 2.77, 0.01], ["Al", -2.77, -2.78, -0.01], ["Al", 2.78, -0.01, 2.77], ["Al", -2.77, -0.01, -2.77], ["Al", 2.77, -2.78, 0.01], ["Al", 2.78, 2.77, -0.02], ["Al", -2.77, 0.01, 2.78], ["Al", 2.78, 0.01, -2.78]], "-1": [["P", -1.46, -1.29, 1.44], ["P", 1.46, -1.29, -1.45], ["P", 1.38, 1.48, 1.36], ["P", -1.37, 1.48, -1.37], ["Al", -0.01, -2.66, 2.77], ["Al", 0.02, -2.65, -2.78], ["Al", -2.78, -2.66, 0.01], ["Al", 2.79, -2.66, -0.03], ["Al", 2.77, 0.13, 2.74], ["Al", -2.75, 0.13, -2.76], ["Al", -2.79, 0.1, 2.79], ["Al", 0.02, 2.85, 2.74], ["Al", -2.75, 2.86, -0.01], ["Al", 2.8, 0.1, -2.8], ["Al", -0.01, 2.85, -2.76], ["Al", 2.77, 2.86, 0.0]]}}}, "notes": {"on all the methods": ["Charges from +2 to −4 were calculated, in a supercell of 48 atoms whose images lie 9.7 Å apart. There, at one mean-value k-point, away from Γ, VASP relaxed 50 defect structures with PBEsol, and then, with r²SCAN, the best at each charge that the defect held. A relaxation stops, often at its first step in the second functional, once it is predicted to gain under 4 meV more in the first or 8 meV in the second (16 after its first step), and that gain is counted. One that runs out of steps may have up to 50 meV left. The size correction (after Kumagai and Oba) uses a static permittivity of 10.2. Of the structures in PBEsol, 16 began from random distortions, at charges of +2, +1, 0 and −1. Where PBEsol left other forms near the best there, the lowest few were relaxed in r²SCAN too. That stage found no clearly lower state that is counted.", "Only the nearest neighbours are listed, so longer bonds may be left out.", "Every value leaves out spin–orbit coupling, which in r²SCAN narrows the host's gap by 0.04 eV (2%).", "The host was relaxed with its symmetry kept. On a coarser k-mesh that both codes took, VASP's gap with the supercell's PAW files differs from our DFT code's in HSE06 by +0.001 eV (+0.1%), and in DD-RSH-CAM by +0.004 eV (+0.1%).", "DD-RSH-CAM's share of exact exchange comes from the electronic permittivity in r²SCAN, and wasn't made self-consistent. Fitted to the screening in the random-phase approximation on r²SCAN's bands, its inverse range is 1.23 Å⁻¹.", "The search can still miss a lower structure. In 91 settled defects of a random sample, twelve further random starting structures at each charge that they held lowered the least energy at some Fermi level by over 0.1 eV in 11, in r²SCAN's first supercell. The median of those falls was 0.4 eV (17% of the gap), and the largest 1.9 eV. Counting unstable charges too, 27 of 424 states fell by over 0.1 eV. This record's values include no such further random structures.", "To scale any error here, 0.1 eV is 4.2% of this crystal's gap in HSE06. The tests and other runs of ours that the methods' notes cite mostly used earlier builds of the programs."], "on r²SCAN": ["Unless it is said below, a deep level stays put while those edges move, so its depth changes by that edge's shift.", "With r²SCAN, VASP also relaxed the states that are stable or nearly so in a larger supercell, of 96 atoms whose images lie 13.7 Å apart, and corrected them likewise. That changed their energies by −0.07 eV at +2, −0.03 eV at +1, −0.02 eV at 0 and −0.05 eV at −1. The results include those changes, while the structures and the relaxation that follows a capture are the first cell's. Any other charge takes the change of the nearest one that was repeated. Counting from the valence-band top, the first cell alone gave (+1/0) at 0.32 eV; (0/−1) at 2.08 eV.", "At a charge of +1, with one unpaired electron and 83% of the atoms' spin on one V, it has 4 P at 2.36 Å, where In had 4 P at 2.52 Å. At a charge of 0, with two unpaired electrons and 89% of the atoms' spin on one V, it has 4 P at 2.40 Å, where In had 4 P at 2.52 Å. At a charge of −1, with three unpaired electrons and 90% of the atoms' spin on one V, it has 4 P at 2.43 Å, where In had 4 P at 2.52 Å.", "These energies put the crystal 12 meV per atom above its competing phases of other formulas, which is within the functional's error, so it is taken as level with them, which narrows the chemical potentials' range or fixes them.", "Of that relaxation, 0.05 eV is the correction for the cell's size, mostly for the ions' polarisation beyond it. The motion and its forces are only those within the cell. By the forces that set off that motion, the phonons' mean energy is 38 meV, and so the Huang–Rhys factor is 4.4. That makes the band 0.19 eV wide at half its height in the cold, and 0.24 eV at 300 K. The two states' parabolas cross 5.3 eV up, which is the classical barrier to capture without light. Any error in HSE06's gap passes into these energies. Stiff modes rule the phonons' mean energy, so the Huang–Rhys factor is a lower bound. This isn't the light of a transition within V's own d or f shells, which wasn't calculated. In our tests of an earlier version of this method in GaN, emission peaks were 0.15 to 0.9 eV too low, or 4 to 26% of its gap.", "Where V has a partly filled d or f shell, its levels are less sure, since r²SCAN misplaces such a shell.", "With the Fermi level at the valence-band top, the formation energy is 9.83 eV at a charge of −3. By these runs that charge is never stable, and in a larger cell the defect may not keep it.", "No formation energy is given at a charge of −4, where the spin that lay lowest in PBEsol had some of its charge in a band, so that the one that was kept may be an excited state.", "HSE06 often makes so wide a gap too narrow, by a few tenths of an eV or, in the widest, by over 2 eV, so levels may lie further from one edge or both than is given, and one just inside the true gap may be missed. The edges' error also passes into the formation energies of charged states, and of those with a shallow or localised carrier.", "The chemical potentials rest on energies at 0 K in r²SCAN, by our DFT code, of the elements, the host and any competing phases, each relaxed within its symmetry and searched for lower magnetic states in small cells. Those phases were picked from lists of known and predicted crystals by earlier calculations and learned potentials' estimates, so one may have been missed. Unmeasured cells that seem to be only the host with a little of the guest weren't counted.", "The formation energy depends only on the difference between the two chemical potentials, and other pairs may give the same."], "on HSE06": ["Our DFT code then relaxed the perfect cell and eight of the defect's structures in HSE06, on the same lattice. The perfect cell's atoms moved by up to 0.01 Å, which gained 0.00 eV, and the defect's structures were given the same moves beforehand. The valence-band top and the gap of 2.40 eV are HSE06's by our DFT code for the crystal's own cell, whose atoms were relaxed likewise, but on a k-mesh and with its symmetry kept. That hardly changed the gap.", "At each structure's end our DFT code searched for a lower electronic state, with the net spin free. The atoms were held in that search, so it can miss a state that is lower only once they have moved. For the states that count it found none more than 0.03 eV lower.", "With r²SCAN, VASP also relaxed the states that are stable or nearly so in a larger supercell, of 96 atoms whose images lie 13.7 Å apart, and corrected them likewise. That changed their energies by −0.07 eV at +2, −0.03 eV at +1, −0.02 eV at 0 and −0.05 eV at −1. HSE06 wasn't run in that cell, and its energies at those charges are given the same changes. Any other charge takes the change of the nearest one that was repeated.", "As the Fermi level rises through the gap, the defect's charge goes from 0 to −1. (0/−1) lies 1.90 eV above the valence-band top and 0.51 eV below the conduction-band bottom. No positive state was found to be stable in the gap (though the crossing (+1/0) lies only 0.02 eV inside the valence band).", "At a charge of 0, with two unpaired electrons and 96% of the atoms' spin on one V, it has 4 P at 2.40 Å, where In had 4 P at 2.52 Å. At a charge of −1, with three unpaired electrons and 85% of the atoms' spin on one V, it has 4 P at 2.45 Å, where In had 4 P at 2.52 Å.", "In HSE06 some of the charge is in a band at a charge of −4, so that state is left out.", "The defect's own relaxation in HSE06 gained 0.01 eV at +2, 0.00 eV at +1, 0.01 eV at 0, 0.02 eV at −1, 0.02 eV at −2 and 0.01 eV at −3.", "At a charge of −1 the defect can capture a hole from the valence-band top, which frees 1.90 eV. The atoms then move, by 1.3 amu^½ Å in mass-weighted distance, and give 0.20 eV to phonons, so the emission peaks at 1.70 eV. Of that relaxation, 0.06 eV is the correction for the cell's size, mostly for the ions' polarisation beyond it. The motion and its forces are only those within the cell. By the forces that set off that motion, the phonons' mean energy is 42 meV, and so the Huang–Rhys factor is 4.7. That makes the band 0.22 eV wide at half its height in the cold, and 0.26 eV at 300 K. The two states' parabolas cross 3.6 eV up, which is the classical barrier to capture without light. Any error in HSE06's gap passes into these energies. Stiff modes rule the phonons' mean energy, so the Huang–Rhys factor is a lower bound. This isn't the light of a transition within V's own d or f shells, which wasn't calculated. This hybrid's light, as it's calculated here, wasn't checked against measurement.", "Where V has a partly filled d or f shell, its levels are less sure, since its starting structures and spins come from semilocal functionals, and a hybrid too can misplace such a shell.", "HSE06 often makes so wide a gap too narrow, by a few tenths of an eV or, in the widest, by over 2 eV, so levels may lie further from one edge or both than is given, and one just inside the true gap may be missed."], "on DD-RSH-CAM": ["Our DFT code then relaxed the perfect cell and eight of the defect's structures in DD-RSH-CAM, on the same lattice. The perfect cell's atoms hardly moved. The valence-band top and the gap of 2.55 eV are DD-RSH-CAM's by our DFT code for the crystal's own cell, whose atoms were relaxed likewise, but on a k-mesh and with its symmetry kept. That hardly changed the gap. DD-RSH-CAM's share of exact exchange falls from 100% at short range to 13% at long range, which is the inverse of the crystal's electronic permittivity, and is half way between at 0.4 Å.", "At each structure's end our DFT code searched for a lower electronic state, with the net spin free. The atoms were held in that search, so it can miss a state that is lower only once they have moved. For the states that count it found none more than 0.03 eV lower.", "With r²SCAN, VASP also relaxed the states that are stable or nearly so in a larger supercell, of 96 atoms whose images lie 13.7 Å apart, and corrected them likewise. That changed their energies by −0.07 eV at +2, −0.03 eV at +1, −0.02 eV at 0 and −0.05 eV at −1. DD-RSH-CAM wasn't run in that cell, and its energies at those charges are given the same changes. Any other charge takes the change of the nearest one that was repeated.", "As the Fermi level rises through the gap, the defect's charge goes from 0 to −1. (0/−1) lies 1.85 eV above the valence-band top and 0.70 eV below the conduction-band bottom. No positive state was found to be stable in the gap (though the crossing (+1/0) lies only 0.35 eV inside the valence band).", "That puts (+1/0) 2.07 eV and (0/−1) 0.34 eV below HSE06's conduction-band bottom.", "At a charge of 0, with two unpaired electrons and 96% of the atoms' spin on one V, it has 4 P at 2.42 Å, where In had 4 P at 2.52 Å. At a charge of −1, with three unpaired electrons and 88% of the atoms' spin on one V, it has 4 P at 2.48 Å, where In had 4 P at 2.52 Å.", "In DD-RSH-CAM some of the charge is in a band at a charge of −4, so that state is left out.", "The defect's own relaxation in DD-RSH-CAM gained 0.02 eV at +2, 0.01 eV at +1, 0.01 eV at 0, 0.04 eV at −1, 0.09 eV at −2 and 0.08 eV at −3.", "At a charge of −1 the defect can capture a hole from the valence-band top, which frees 1.85 eV. The atoms then move, by 1.5 amu^½ Å in mass-weighted distance, and give 0.24 eV to phonons, so the emission peaks at 1.61 eV. Of that relaxation, 0.06 eV is the correction for the cell's size, mostly for the ions' polarisation beyond it. The motion and its forces are only those within the cell. By the forces that set off that motion, the phonons' mean energy is 41 meV, and so the Huang–Rhys factor is 5.8. That makes the band 0.23 eV wide at half its height in the cold, and 0.29 eV at 300 K. The two states' parabolas cross 2.7 eV up, which is the classical barrier to capture without light. Any error in DD-RSH-CAM's gap passes into these energies. Stiff modes rule the phonons' mean energy, so the Huang–Rhys factor is a lower bound. This isn't the light of a transition within V's own d or f shells, which wasn't calculated. This hybrid's light, as it's calculated here, wasn't checked against measurement.", "Where V has a partly filled d or f shell, its levels are less sure, since its starting structures and spins come from semilocal functionals, and a hybrid too can misplace such a shell."]}, "run_times": ["HSE06 single point, with a search for lower states, in our DFT code, 2 runs (48 atoms): 104 to 131 s each on 8 vCPUs (AMD EPYC, Intel Xeon).", "HSE06 relaxation, with a search for lower states, in our DFT code, 9 runs (48 atoms): 143 to 1,098 s each on 8 vCPUs (AMD EPYC, Intel Xeon).", "HSE06 band edges of the host in our DFT code, 2 runs (8 atoms): 6 to 10 s each on 16 vCPUs (AMD EPYC, Intel Xeon).", "HSE06 relaxation of the host's own cell in our DFT code (8 atoms): 13 s on 8 vCPUs (AMD EPYC).", "DD-RSH-CAM single point, with a search for lower states, in our DFT code, 2 runs (48 atoms): 151 to 297 s each on 8 vCPUs (AMD EPYC, Intel Xeon).", "DD-RSH-CAM relaxation, with a search for lower states, in our DFT code, 9 runs (48 atoms): 64 to 2,130 s each on 8 vCPUs (AMD EPYC, Intel Xeon).", "DD-RSH-CAM band edges of the host in our DFT code, 2 runs (8 atoms): 11 to 21 s each on 16 vCPUs (Intel Xeon).", "DD-RSH-CAM relaxation of the host's own cell in our DFT code (8 atoms): 36 s on 8 vCPUs (Intel Xeon).", "HSE06 single point of a reference in our DFT code, 2 runs (1 atoms): 14 to 24 s each on 8 vCPUs (AMD EPYC).", "r²SCAN single point, with a search for lower states, in our DFT code, 4 runs (48 atoms): 36 to 50 s each on 8 vCPUs (AMD EPYC, Intel Xeon).", "r²SCAN single point of a reference in our DFT code, 2 runs (1 atoms): 3 s each on 8 vCPUs (AMD EPYC)."]}